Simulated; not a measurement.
{"formula": "NiCN2", "space_group": "P6_3/mmc", "property": "refractive index and optical absorption", "method": {"name": "r²SCAN by independent particles, moved to HSE06's gap, without excitons, local fields, phonons or spin–orbit coupling", "program": "dft", "known_error": "We have no test on magnets, and in our tests on 54 other crystals with direct gaps over 1.2 eV, it missed the refractive index measured below the gap by 3% on average."}, "notes": ["In a magnet one shift for all transitions is crude, and those within an ion's own shell, which colour many such crystals, are missing.", "HSE06 can open a false gap in a magnetic chalcogenide, pnictide or intermetallic compound of V, Cr, Fe, Co or Ni that is really a metal, or make a real gap far too wide: in one of our tests three times the measured one.", "The onsets share the error of HSE06's gap. In our tests on 44 magnetic insulators of 3d metals, HSE06 missed the measured gap, mostly an edge of absorption, by 0.7 eV on average, and was usually too wide.", "Coordinates of k are in the reciprocal axes of the conventional cell.", "The remaining notes are on the crystal's structure and ground state.", "A non-collinear magnetic order, of which none was calculated, may be lower.", "r²SCAN can choose the wrong magnetic order, or give one to a crystal that really has none."], "caution": "The crystal's structure or ground state is in some doubt; see the notes after the results.", "structure": {"cell": {"a": 3.13, "c": 9.236}, "sites": [["Ni", "2a", 0, 0, 0], ["C", "2c", "1/3", "2/3", 0.25], ["N", "4f", "1/3", "2/3", 0.1172]], "relaxed_in": "r²SCAN", "starting_structure": "a measured one from the Crystallography Open Database"}, "values": {"refractive_index_at_long_wavelengths": 2.38, "electronic_permittivity": 5.96, "refractive_index_at_589_nm": 2.51, "refractive_index_at_589_nm_by_polarisation": {"across c": 2.04, "along c": 3.46}, "birefringence_at_long_wavelengths": 1.191, "birefringence_at_589_nm": 1.425, "abbe_number": 12, "onset_of_direct_absorption_at_1_per_μm_eV": 3.66, "onset_above_band_gap_eV": 0.33, "onset_of_direct_absorption_at_10_per_μm_eV": 3.73, "direct_absorption_at_589_nm_per_μm": 0, "efficiency_of_an_ideal_solar_cell_0.5_μm_thick_by_direct_absorption_percent": 0.6}, "ground_state": {"method": "r²SCAN", "program": "dft", "energy_above_hull_meV_per_atom": 48, "magnetic_order": "antiferromagnetic"}, "notes_on_the_results": {"notes": ["Every transition is moved up by 1.68 eV, which makes the least direct gap 3.64 eV, as in HSE06. The band gap in HSE06 is 3.32 eV, and without phonons nothing is absorbed between the two.", "The transition across r²SCAN's least direct gap, at a point near k = (0.14, 0.01, 0.5), is weak: its Kane energy 2|p|²/m is 0.04 eV, as a mean over polarisations (0.06 across c and 0.00 along c). The first transition at that point whose mean Kane energy is 1 eV or more lies 0.12 eV higher. But absorption is strong just above that gap, so the transition across the least direct gap doesn't describe the edge.", "The polarisations' onsets lie close together: their spread, from where one reaches 1 per μm to where all do, is 0.03 eV.", "Up to 11 eV, the mean ε₂, smoothed, has peaks of 14 at 4.0 eV and 5.8 at 7.4 eV.", "The mean indices, the absorption, its onsets and the efficiency are from n and k averaged over the three principal polarisations, whose permittivities are the eigenvalues of the complex tensor. The electronic permittivity is the mean of those eigenvalues in the static limit, and so needn't be the mean index squared.", "The remaining notes are on the crystal's structure and ground state.", "Without a U, the gap in r²SCAN of a compound with moments on an open d shell can be several times too narrow."]}, "run_times": {"this_property": ["HSE06 single point with band energies (8 atoms, 147 k-points, bands at 7 k-points, spin-polarised): 21 s on 16 vCPUs (AMD EPYC).", "r²SCAN single point with independent-particle optics, 2 runs (8 atoms, 576 k-points, spin-polarised): 26 s (1 k-point for the optics, 22 empty bands) and 6.5 min (30 empty bands) on 4 vCPUs (AMD EPYC).", "Together these used 33 vCPU-minutes."]}}